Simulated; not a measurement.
{"formula": "Cs2KSn2Br7", "space_group": "I4/mmm", "property": "refractive index and optical absorption", "method": {"name": "r²SCAN+rVV10 by independent particles, moved to HSE06's gap, without excitons, local fields, phonons or spin–orbit coupling", "program": "dft", "known_error": "In our tests on 54 crystals with direct gaps over 1.2 eV, it missed the refractive index measured below the gap by 3% on average, while Abbe numbers were about a quarter too high, and absorption near the edge was often only half the measured."}, "notes": ["The onsets share the error of HSE06's gap. In our tests on 31 oxides and halides of Zn, Cd, Ga, In, Ge, Sn or Sb, HSE06's gap was nearly always narrower than the measured one, by 0.55 eV on average.", "If this is a halide perovskite, its gap with the coupling is far too narrow: in our tests by 0.5 eV with germanium, and in static cubic cells by 1.1 to 2.1 with tin and 1.5 with lead.", "Coordinates of k are in the reciprocal axes of the conventional cell.", "The remaining notes are on the crystal's structure and ground state.", "With spin–orbit coupling a gap in r²SCAN+rVV10 is usually too narrow, so it needn't be nearer the real one than the gap without."], "caution": "Some of these results are doubtful; see the notes after them.", "values": {"refractive_index_at_long_wavelengths": 2.22, "electronic_permittivity": 4.91, "refractive_index_at_589_nm": 2.46, "refractive_index_at_589_nm_by_polarisation": {"across c": 2.57, "along c": 2.3}, "birefringence_at_long_wavelengths": 0.249, "birefringence_at_589_nm": 0.27, "abbe_number": null, "onset_of_direct_absorption_at_1_per_μm_eV": 1.36, "onset_above_band_gap_eV": 0.0, "onset_of_direct_absorption_at_10_per_μm_eV": 2.05, "direct_absorption_at_589_nm_per_μm": 11, "efficiency_of_an_ideal_solar_cell_0.5_μm_thick_by_direct_absorption_percent": 33.4}, "structure": {"cell": {"a": 5.748, "c": 29.117}, "sites": [["Cs", "4e", 0, 0, 0.1787], ["K", "2a", 0, 0, 0], ["Sn", "4e", 0, 0, 0.4001], ["Br", "2b", 0, 0, 0.5], ["Br", "4e", 0, 0, 0.3003], ["Br", "8g", 0, 0.5, 0.0932]], "relaxed_in": "r²SCAN+rVV10", "starting_structure": "a calculated one from the Alexandria database"}, "ground_state": {"method": "r²SCAN+rVV10", "program": "dft", "energy_above_hull_meV_per_atom": 53, "magnetic_order": "none"}, "notes_on_the_results": {"notes": ["Every transition is moved up by 0.29 eV, which makes the least direct gap 1.36 eV, as in HSE06. That is also its band gap.", "The transition across r²SCAN+rVV10's least direct gap, at the zone-boundary point k = (0.5, 0.5, 0), is allowed: its Kane energy 2|p|²/m is 3.49 eV, as a mean over polarisations (5.2 across c and 0.00 along c). Another strong transition lies only 0.05 eV higher, and isn't counted.", "Some polarisation reaches 1 per μm at 1.36 eV, and at 2.15 eV all of them do, a spread of 0.79 eV. By axis, it is first reached at 1.36 eV across c and 2.15 eV along c.", "Up to 8 eV, the mean ε₂, smoothed by 0.1 eV, has peaks of 3.6 at 2.9 eV, 3.7 at 3.7 eV and 3.1 at 5.2 eV.", "Light of 589 nm lies above the direct gap, so the index there is the real part of a complex one, which we haven't tested and which can change fast with the wavelength. The mean index doesn't rise from 656 nm to 486, where it is 2.40 and 2.31, so it has no Abbe number.", "Sunlight (AM1.5G) offers 34.2 mA/cm² above the band gap of 1.36 eV, of which a film 500 nm thick on a mirror, with no reflection at its front, absorbs 34.0. With only the radiative loss of a perfect absorber with that gap, a film's efficiency would be 33.4%.", "Spin–orbit coupling, which is left out, narrows the least direct gap by 0.22 eV, and may move the onsets by as much.", "The remaining notes are on the crystal's structure and ground state.", "At its size, the gap in r²SCAN+rVV10 is typically 20 to 40% too narrow, by our tests, and can be under half the real one."]}, "run_times": {"this_property": ["HSE06 single point with band energies (12 atoms, 49 k-points, bands at 2 k-points): 51 s on 16 vCPUs (Intel Xeon).", "r²SCAN+rVV10 single point with independent-particle optics (12 atoms, 49 k-points, 133 bands, k·p interpolation between the k-points): 86 s on 4 vCPUs (Intel Xeon).", "r²SCAN+rVV10 single point with independent-particle optics (12 atoms, 49 k-points, 1 k-point for the optics, 22 empty bands): 51 s on 4 vCPUs (Intel Xeon).", "Together these used 23 vCPU-minutes."]}}